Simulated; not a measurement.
{"formula": "CaTiSiO5", "space_group": "C2/c", "property": "the elastic constants, and the bulk, shear and Young's moduli", "method": {"name": "small strains, starting from the crystal as relaxed in RPBE", "program": "our DFT code", "run_in": "RPBE", "as_run": ["Our DFT code strained the relaxed crystal, in RPBE."], "by_quantity": ["bulk modulus: RPBE, Hill's mean"], "in_general": "The cell is strained slightly along each independent direction, its atoms are relaxed, and the elastic constants are read from the stresses, in the ground state's own method and magnetic order. The moduli are Hill's means for a dense polycrystal at 0 K. They say how a perfect crystal gives at first, and nothing of when it yields or breaks. Our DFT code, VASP or ABINIT gives the forces and stresses, and our own scripts fit the constants to them. Outside our DFT code they also relax the atoms, and they correct VASP's stress for its cutoff."}, "notes": ["Our DFT code strained the relaxed crystal, in RPBE."], "values": {"bulk_modulus_in_GPa": 112, "shear_modulus_in_GPa": 69, "Young's_modulus_in_GPa": 172}, "structure": {"cell": {"a": 6.758, "b": 8.826, "c": 7.197, "beta": 114.28}, "sites": [["Ca", "4e", 0, 0.3269, 0.25], ["Ti", "4a", 0, 0, 0], ["Si", "4e", 0, 0.6792, 0.25], ["O", "4e", 0, 0.0671, 0.25], ["O", "8f", 0.0952, 0.2146, 0.614], ["O", "8f", 0.1869, 0.4379, 0.9041]], "relaxed_in": "RPBE", "starting_structure": "a calculated one from the Materials Project"}, "notes_on_the_results": {"notes": ["Elastic constants in GPa (atoms relaxed under strains of about 1%, x along a and y in the plane of a and b): C₁₁ = 152, C₁₂ = 69.1, C₁₃ = 54.9, C₂₂ = 278, C₂₃ = 77.8, C₃₃ = 225, C₄₄ = 54.8, C₅₅ = 91.0, C₆₆ = 69.7, C₁₅ = 30.3, C₂₅ = 6.4, C₃₅ = −16.3, C₄₆ = 14.3.", "A polycrystal, by Hill's mean: bulk modulus 112 GPa, shear modulus 69.2 GPa, Young's modulus 172 GPa, Poisson's ratio 0.24."]}, "run_times": {"this_calculation": ["Our DFT code, RPBE relaxation in a fixed cell for the elastic constants, 9 runs (16 atoms, 96 k-points): from 4 s (2 steps) to 22 s (5 steps) on 16 vCPUs, summing to 97 s."]}}